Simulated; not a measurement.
{"formula": "CsAgLaCl5", "space_group": "C2/c", "property": "relaxed structure and formation energy", "method": {"name": "r²SCAN+rVV10", "program": "dft"}, "notes": ["A learned potential took the relaxation's first steps, and DFT finished it. No distortion of lower symmetry was looked for, except any that an order of spins or orbitals brings, so the crystal may be unstable against one.", "The hull is built from a list of measured and predicted phases of these elements, in the same method. Most of those were relaxed by a learned potential and then loosely by DFT, which in a few left the potential's cell as it was.", "In our tests the cohesive energies of 22 transition metals missed by 0.4 eV per atom on average, and a compound carries its elements' errors in proportion.", "A label such as Cl1 counts that element's sites, in the structure's order.", "The formation energy is relative to bcc Cs, fcc Ag, double hcp La and Cl₂ molecules.", "Our list of phases has no other structure of this formula, so none was compared.", "r²SCAN+rVV10 puts Cu's and Ag's filled d levels too high, so such a compound's gap is typically 1 to 2 eV too narrow, and can close."], "structure": {"cell": {"a": 8.737, "b": 12.562, "c": 10.223, "beta": 106.76}, "sites": [["Cs", "4e", 0, 0.3569, 0.25], ["Ag", "4e", 0, 0.6727, 0.25], ["La", "4a", 0, 0, 0], ["Cl", "4e", 0, 0.0872, 0.25], ["Cl", "8f", 0.1086, 0.1999, 0.5988], ["Cl", "8f", 0.1845, 0.4314, 0.9541]], "relaxed_in": "r²SCAN+rVV10", "before_relaxation": {"source": "a calculated one from the Alexandria database", "space_group": "C2/c", "cell": {"a": 9.291, "b": 12.961, "c": 10.636, "beta": 111.32}, "sites": [["Cs", "4e", 0, 0.3418, 0.25], ["Ag", "4e", 0, 0.6868, 0.25], ["La", "4a", 0, 0, 0], ["Cl", "4e", 0, 0.0714, 0.25], ["Cl", "8f", 0.0976, 0.1986, 0.595], ["Cl", "8f", 0.1931, 0.4393, 0.9271]]}}, "values": {"formation_energy_eV_per_atom": -2.115, "energy_above_hull_meV_per_atom": 94, "cohesive_energy_eV_per_atom": 3.96, "band_gap_eV": 3.89, "gap_is_direct": true, "least_direct_gap_eV": 3.89, "density_g_per_cm3": 3.44, "volume_Å3_per_atom": 33.58, "magnetic_order": "none", "dimensions_of_bonding": 3, "is_polar": false, "nearest_neighbours_Å": {"Ag–Cl": 2.59, "La–Cl": 2.77, "Cs–Cl": 3.39}, "neighbours": {"Cs": "9 Cl (5 at 3.39 to 3.48 and 4 at 3.93 to 3.94 Å)", "Ag": "4 Cl at 2.59 Å [AgCl₄, with angles of 95, 104, 119 and 123°]", "La": "6 Cl (2 at 2.77, 2 at 2.78 and 2 at 2.80 Å) [LaCl₆ octahedron, angles 84 to 96°]", "Cl1": "2 La at 2.78 Å (134° apart) and 1 Cs at 3.39 Å", "Cl2": "1 Ag at 2.59 Å, 1 La at 2.77 Å and 2 Cs at 3.40 and 3.94 Å", "Cl3": "1 Ag at 2.59 Å, 1 La at 2.80 Å and 2 Cs at 3.48 and 3.93 Å"}, "shortest_distances_of_other_pairs_Å": {"Cs–Ag": 3.97}, "lowest_mixture_of_other_formulas": [{"formula": "Cs2LaCl5", "space_group": "Pnma", "share_of_atoms": 0.5, "formation_energy_eV_per_atom": -2.646, "structure_is_from": "the Materials Project"}, {"formula": "AgCl", "space_group": "Fm-3m", "share_of_atoms": 0.25, "formation_energy_eV_per_atom": -0.673, "structure_is_from": "the Materials Project"}, {"formula": "LaCl3", "space_group": "P6_3/m", "share_of_atoms": 0.25, "formation_energy_eV_per_atom": -2.871, "structure_is_from": "the Materials Project"}], "energy_above_that_mixture_meV_per_atom": 94}, "notes_on_the_results": {"notes": ["Through its 4 Cl, Ag shares corners with 4 La. Through its 6 Cl, La shares corners with 4 Ag and 2 La (La–Cl–La 134°). That count leaves out Cs.", "No moments survive from a start with parallel spins.", "The band gap is direct, at Γ."], "on_the_method": {"known_error": "On compounds with a large volume per atom in our tests, it missed measured formation enthalpies by 0.06 eV per atom and volumes by 1.7% on average. Its competing phases and elements may have used any of our builds. Put on one zero, their energies agreed within 0.13 meV per atom in nine of ten, but about one magnetic run in fifty ended in another state."}}, "run_times": {"relaxation_and_ground_state": ["The learned potential PET-MAD, first guess at the structure, which DFT may not use (16 atoms): 14 s on 4 vCPUs (AMD EPYC).", "r²SCAN+rVV10 single point, 2 runs (16 atoms): 12 s (18 k-points, spin-polarised) and 23 s (84 k-points) on 16 vCPUs (Intel Xeon).", "r²SCAN+rVV10 relaxation (16 atoms, 18 k-points, 8 steps): 18 s on 16 vCPUs (Intel Xeon).", "r²SCAN+rVV10 single point with band energies (16 atoms, 18 k-points, bands at 54 k-points): 18 s on 16 vCPUs (Intel Xeon).", "r²SCAN+rVV10 single point with band energies (16 atoms, 18 k-points, bands at 5 k-points): 21 s on 4 vCPUs (Intel Xeon).", "Together these used 21 vCPU-minutes."]}}